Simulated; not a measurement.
{"formula": "KCaCl3", "space_group": "Pm-3m", "property": "phonon spectrum", "method": {"name": "harmonic phonons by finite displacements in r²SCAN+rVV10", "program": "Our DFT code for the forces and phonopy 4.13 for the interpolation, with our own scripts for the force constants and sums", "known_error": "In our tests of r²SCAN, 11 of 136 crystals with a measured structure had an imaginary mode, and in 7 crystals whose lowest mode was at 20i to 73i cm⁻¹, VASP's lay within 9 cm⁻¹ of it."}, "notes": ["The force constants are from frozen waves at 10 distinct wavevectors, on a superlattice that is at least 21 Å across.", "The LO–TO splitting is from Born charges and ε∞ found by perturbation theory in our DFT code with r²SCAN.", "The optical frequencies at Γ are without the shift of the longitudinal modes.", "The zone's boundary is listed only where a wave doubles the cell.", "The dispersion's lines are in the reciprocal axes of the conventional cell, and run from Γ up to the wave that doubles the primitive cell. A point with * is interpolated, which is least sure for the lowest branches, and can make a real mode imaginary. At ζ = 0 the longitudinal modes have their shift for that direction.", "A negative frequency is an imaginary one.", "The remaining notes are on the crystal's structure and ground state.", "The gap of a halide in r²SCAN+rVV10 is typically 25 to 35% too narrow, by our tests."], "caution": "Some of these results are doubtful; see the notes after them.", "values": {"has_imaginary_modes": true, "most_imaginary_frequency_cm-1": -69, "most_imaginary_at": "R", "highest_frequency_cm-1": 353, "optical_frequencies_at_gamma_cm-1": [-41, -41, -41, 40, 40, 40, 107, 107, 107, 304, 304, 304], "highest_longitudinal_frequency_at_gamma_cm-1": 353, "frequencies_at_zone_boundary_cm-1": {"R": [-69, -69, -69, -32, -32, -32, 115, 115, 115, 241, 241, 247, 247, 247, 297], "M": [-69, -39, -39, -18, 61, 61, 83, 83, 90, 113, 242, 250, 250, 289, 303], "X": [-33, -33, 22, 22, 48, 67, 67, 72, 89, 97, 97, 253, 279, 304, 304]}, "dispersion_cm-1": {"(ζ, 0, 0)": {"ζ = 0": [-41, -41, 0, 0, 0, 40, 40, 40, 64, 107, 107, 128, 304, 304, 353], "ζ = 1/8*": [-40, -40, 15, 15, 39, 42, 43, 43, 73, 106, 106, 137, 304, 304, 347], "ζ = 1/4": [-38, -38, 22, 22, 44, 51, 51, 57, 86, 104, 104, 171, 304, 304, 331], "ζ = 3/8*": [-35, -35, 23, 23, 47, 62, 62, 68, 89, 100, 100, 218, 304, 304, 305], "ζ = 1/2": [-33, -33, 22, 22, 48, 67, 67, 72, 89, 97, 97, 253, 279, 304, 304]}, "(ζ, ζ, 0)": {"ζ = 0": [-41, -41, 0, 0, 0, 40, 40, 40, 64, 107, 107, 128, 304, 304, 353], "ζ = 1/8*": [-40, -39, 22, 30, 36, 42, 44, 55, 72, 105, 123, 137, 299, 304, 347], "ζ = 1/4": [-45, -33, -24, 27, 41, 52, 64, 73, 95, 100, 166, 172, 288, 304, 334], "ζ = 3/8*": [-61, -37, -28, -24, 55, 58, 78, 81, 93, 109, 211, 219, 270, 303, 311], "ζ = 1/2": [-69, -39, -39, -18, 61, 61, 83, 83, 90, 113, 242, 250, 250, 289, 303]}, "(ζ, ζ, ζ)": {"ζ = 0": [-41, -41, 0, 0, 0, 40, 40, 40, 64, 107, 107, 128, 304, 304, 353], "ζ = 1/8*": [-39, -39, 28, 30, 30, 45, 57, 57, 72, 123, 123, 138, 299, 299, 347], "ζ = 1/4": [-42, -42, -38, -7, -7, 33, 90, 90, 99, 164, 164, 174, 288, 288, 336], "ζ = 3/8*": [-62, -59, -59, -30, -30, -20, 109, 109, 111, 209, 209, 220, 269, 269, 315], "ζ = 1/2": [-69, -69, -69, -32, -32, -32, 115, 115, 115, 241, 241, 247, 247, 247, 297]}}, "density_of_states": {"bin_width_cm-1": 20, "percent_of_modes": [3, 8, 6, 6, 9, 9, 2, 2, 2, 2, 2, 2, 3, 4, 6, 6, 3, 1], "percent_imaginary": 23.6}, "mean_frequency_cm-1": null, "zero_point_energy_meV_per_atom": null, "vibrational_entropy_J_per_K_mol_atoms": null, "isochoric_heat_capacity_J_per_K_mol_atoms": null}, "structure": {"cell": {"a": 5.315}, "sites": [["K", "1a", 0, 0, 0], ["Ca", "1b", 0.5, 0.5, 0.5], ["Cl", "3c", 0, 0.5, 0.5]], "relaxed_in": "r²SCAN+rVV10", "starting_structure": "a calculated one from the Materials Cloud three-dimensional crystals database, as copied in the data set Massive Atomic Diversity"}, "ground_state": {"method": "r²SCAN+rVV10", "program": "our DFT code", "energy_above_hull_meV_per_atom": 67, "magnetic_order": "none"}, "notes_on_the_results": {"notes": ["There are imaginary modes at 10 of the 10 wavevectors that were calculated. The lowest calculated mode is 69i cm⁻¹ at R. It has 100% of its kinetic energy on Cl. Cl moves furthest. So the crystal would distort at 0 K, unless zero-point motion prevents it. Heat can make such a structure stable, which harmonic phonons can't show.", "The sums over the modes don't count as values, since they need every mode to be real. With every imaginary mode, which is 23.6% of all, taken as a real one of the same size, the sums over the zone give a mean frequency of 126 cm⁻¹, a zero-point energy of 23.4 meV per atom, and at 298 K an entropy of 47.5 and a heat capacity of 23.8 J/(K·mol of atoms).", "The remaining notes are on the crystal's structure and ground state.", "The crystal lies 67 meV per atom above another structure of this formula, one built by analogy with a form of KCaBr₃, in space group Cmcm."]}, "run_times": {"this_property": ["Our DFT code, r²SCAN+rVV10 single point, 10 runs: from 9 s (5 atoms, 128 k-points) to 32 s (10 atoms, 64 k-points) on 4 vCPUs, summing to 3.1 min.", "Our DFT code, r²SCAN+rVV10 single point, 15 runs (20 atoms, 32 k-points): 7 to 24 s each on 16 vCPUs, summing to 3.9 min.", "Our DFT code, r²SCAN DFPT permittivity and Born charges with their ground state (5 atoms, 54 k-points, further k-points of its own for the field's response): 11 s on 4 vCPUs (AMD EPYC).", "phonopy, phonon spectrum and thermal properties from given force constants (5 atoms): 1 s on 4 vCPUs (Intel Xeon).", "phonopy, phonon density of states from given force constants (5 atoms): 2 s on 4 vCPUs (Intel Xeon).", "phonopy, phonon dispersion from given force constants (5 atoms): 2 s on 4 vCPUs (Intel Xeon).", "Together these used 75 vCPU-minutes."]}}